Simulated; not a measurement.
{"title": "A matched pair for the selective deposition of HfO₂: Hf(NMe₂)₄, with BuSH as the inhibitor, on W(110) and on Si₂N₂O", "precursor": "Hf(NMe₂)₄ [tetrakis(dimethylamido)hafnium]", "inhibitor": "BuSH [butanethiol]", "co-reactant": "H₂O [water]", "series": ["Selective deposition: Hf(NMe₂)₄ [tetrakis(dimethylamido)hafnium], after BuSH [butanethiol], on two surfaces. The first is bare W(110), and the second is each member in turn"], "method": "Plane-wave PAW DFT, on periodic slabs. Learned potentials quenched any glass and proposed the poses and paths, and r²SCAN+rVV10 refined the lowest, so it gives the structures, bond lengths and charges. The other functionals' energies are single points on those structures, with hybrids only where the slab has a gap. A lower pose or path may exist, and only a few sorts of first reaction were searched. On a layer those were up to three sorts at what is left of the surface, and one attack on the inhibitor.", "known_errors": "Such calculations failed our test of whether they predict a measured selectivity. A kinetic rule, which we fixed beforehand, turned their energies into a call of growth on one surface, on the other, or with no selectivity. It was right for 22 of 50 published cases (44%), where always saying “no selectivity” is right for 25. Of the 25 selective cases it got 6 and had 3 backwards, and it called 9 of the other 25 selective. Where all the functionals agreed it was right for 19 of 38. On 24 further cases it got 11, as does that same guess. This tests the slabs, the energies and that rule together, and says nothing of any one energy's accuracy. The simpler comparisons of rates that are given here weren't tested themselves, and neither they nor the methods' agreement should be read as a forecast of whether or where a film grows. Each surface is one small, ideal patch, which is taken to stay as it is. A rate is that of the most reactive site that was found, however scarce, so a face with few such sites can seem as reactive as one with many. Steps, grain boundaries, dirt, later reactions, the precursor's decomposition in the gas and the growth of nuclei are left out, so a ratio of first steps' rates isn't a film's selectivity. This method's transition states missed our check against measurements: r²SCAN+rVV10 put 18 of 19, mostly of small molecules on silicon and metals, lower against the gas than experiments do, and was off by 0.38 eV on average (76% of their mean size, or 3.7 decades in a rate at 250 °C), and rev-vdW-DF2 by 0.30 eV (59%). A second check judged r²SCAN+rVV10's mean errors by pass marks that we fixed beforehand. Its measurements are mostly of small molecules, and its desorptions mostly of weakly bound ones, near 200 K. The 55 free-energy barriers to desorption from metals were 22% off, mostly too high, which passes, but is no better than guessing one value for all (rev-vdW-DF2 was 30% off, mostly too low, and misses). Without Au and Ag r²SCAN+rVV10's error is 32%, which would miss. The 31 on bare oxides and graphite were 18% off, which passes (rev-vdW-DF2 was 29% off, and misses). The 20 prefactors of desorption were 1.5 decades off, mostly too high, which only just passes, but is no better than guessing one value for all. The 16 free-energy barriers to a first reaction on metals were 26% off, mostly too low, which misses (rev-vdW-DF2 was 26% off, mostly too low, and misses). The 14 free-energy barriers to a layer's decomposition on metals were 51% off, mostly too high, which misses, and is no better than guessing one value for all (rev-vdW-DF2 was 50% off, and misses). The worst was four times too high, in a perfect layer that left its fragments no free site, and 3 more layers gave no value. The 10 chances that a precursor reacts at a collision were 4.2 decades off, too high in 8, which misses, and is no better than guessing one value for all (rev-vdW-DF2 was 4.0 decades off, too high in 8, and misses). About half of those references are our estimates from the dose that saturates a face, whereas the calculation is for its best site. The 12 chances that H₂ or CH₄ reacts at a collision with a metal were 1.6 decades off, too high in 12, which passes (rev-vdW-DF2 was 1.0 decades off, too high in 10, and passes). The 43 full layers' densities were 27% off, which misses. On metals the outcome was right for 42 of 43 molecules that react on heating, and 18 of 27 that leave whole, which misses. Another 5 of its slowest cases hadn't ended. No rate was checked for a precursor of Mo, Ru or Hf, on a native oxide, or for any precursor on a layer. The Si₂N₂O slab isn't in its lowest form. The values here count from the slab as it was prepared, unless they say otherwise.", "definitions": "Energies are electronic ones, in eV, with no zero-point term. A binding energy, a top and a reaction energy count from the surface and the molecule apart, and are negative where they lie lower. A reaction's top is its highest saddle, or what stands in for one, and its products may lie higher still. Its barrier is that top above the whole molecule's bound state, as it's given. No barrier was searched between that state and the gas or a path's start, so the desorption barrier is taken as the binding's size. A reaction's values are those of the site where its path was followed, and its product may lie lower at another. A table of the fastest reaction's rates takes each method's own fastest at each temperature. But on a layer each reaction's way in from the gas was followed too, and gives the top where it's the harder step. A layer's loss counts from the intact layer, with any co-reactant apart. It's that of one of the better-held molecules, so a weaker one may go sooner, and the last ones later. A method that has no value for it is given r²SCAN+rVV10's in the fates. Those and the uptakes are a freshly dosed layer's, before any co-reactant. A star marks what is bound to the surface, and ·H a molecule or ligand that has taken up a hydrogen.", "rates": {"about": "Rates are by transition-state theory, from each named method's energies on r²SCAN+rVV10's structures, with a value for each temperature. The spread is the range of the methods' logarithms. rev-vdW-DF2 and optB88-vdW are close kin, so their agreement shows little. Gases are ideal, with their translation, rigid rotation, symmetry number and spin. Calculated vibrations are r²SCAN+rVV10's harmonic ones, of the whole molecule and of the surface's light atoms that it engages. A small imaginary one counts as real, and any under 50 cm⁻¹ is raised to that. Estimated vibrations come from a rule of ours, which turns a gas's rigid motions into soft vibrations and is fitted to calculated ones, so their prefactors are only typical ones. On 919 calculated states, most of them outside that fit, it misses the free energy's thermal part by 12% on average (about 13-fold in a rate at 280 °C), and by far more with bulky ligands, so it's shifted to match a like calculated state where there is one. For a bulky precursor that is bonded or reacting on an insulator's layer, that shift instead comes from fits of ours to how tightly its structure is held, made on about 4,000 calculated states. With each face left out in turn, they miss those states' thermal part by 5% on average (about threefold in a rate at 250 °C). They're less sure in the most crowded states, and at a top that is no saddle. On a conductor's layer the same fits are used, and are less sure, since they were made on insulators. They're corrected there by half of their mean miss on the clean face, for that precursor or else for others. Every site is taken to cover 0.2 nm², to match the calculated one, to ignore its neighbours and to trap each molecule that strikes it while it's empty. Desorption follows from that by detailed balance. “At once” marks a constant over kT/h, about 10¹³ s⁻¹, where this theory fails and no spread is given. A reaction's rate is how fast an unreacted site is converted for good, if that were its only reaction. A product can fall back until its by-product leaves, or until a further step uses it up, which is assumed to take a second. Only the time that a site spends unreacted is counted, so a rate can exceed that step's. A reaction with no barrier, whose product lies below the bound molecule, is taken straight from the gas, with no wait as that molecule, so its rate is an upper limit. A layer's group that leaves as a molecule counts as lost only once it's in the gas. An H atom that splits off an arriving molecule on a metal is assumed not to return. The rate includes the wait for a molecule, so it can't exceed the collisions, and methods that all reach that limit may still differ on the barrier. Tunnelling, other conformers and a weakly bound molecule's free gliding are left out, so the spread isn't the whole error. These are single steps on an ideal face, and not rates of growth.", "celsius": [150, 250, 350], "pressures_Pa": {"precursor": 10, "inhibitor": 100, "co-reactant": 100}}, "surfaces": {"W(110)": {"is": "bare W(110)", "work_function_eV": {"r²SCAN+rVV10": 4.99}}, "Si₂N₂O": {"is": "amorphous Si₂N₂O with 1.7 NH₂, 3.4 OH and 3.4 NH per nm²", "note": "This is one patch of 1.2 nm² of one glass, whose sites differ from each other and from other patches'. Its top has tetrahedra that share an edge, which may be unusually reactive.", "slab's_band_edges_from_the_vacuum_eV": {"r²SCAN+rVV10": {"highest_filled": -5.58, "lowest_empty": -1.13}, "HSE06-D3(BJ)": {"highest_filled": -6.24, "lowest_empty": -1.03}}}}, "precursor_on_the_clean_surfaces": {"W(110)": {"cell": "1.13 nm², 64 atoms before the gas, 3×3 k-points and 510 eV", "whole_molecule": {"held_by": "3 bonds between its Hf and the face's W and 3 bonds between its N and the face's W", "shortest_distances_Å": {"its Hf to the face's W": 2.97, "its N to the face's W": 2.3}, "its_most_stretched_bond": "Hf–N, by 7%", "bader_charge_of_the_bound_molecule_e": -0.37, "binding_energy_eV": {"r²SCAN+rVV10": -4.02, "rev-vdW-DF2": -3.41, "optB88-vdW": -3.36, "spread": "0.66 eV (16%)"}, "vibrations": "calculated", "desorption": {"log10_prefactor_per_second_at_250_C": 23.8, "log10_rate_constant_per_second": {"r²SCAN+rVV10": [-23.7, -14.6, -8.5], "rev-vdW-DF2": [-16.6, -8.8, -3.6], "optB88-vdW": [-15.9, -8.3, -3.2], "spread": [7.8, 6.3, 5.3]}}}, "fastest_reaction_by_r²SCAN+rVV10_at_250_C": {"equation": "Hf(NMe₂)₄ → C₈H₂₃HfN₄* + H*, by C–H scission", "sort": "scission of one of its C–H bonds", "lengths_at_its_top_Å": {"C–H, parting": 1.48}, "bader_charge_of_the_gas's_atoms_at_its_end_e": -1.24, "reaction_energy_eV": {"r²SCAN+rVV10": -4.89, "rev-vdW-DF2": -4.13, "optB88-vdW": -3.96, "spread": "0.93 eV (19%)"}, "vibrations": "calculated", "log10_prefactor_per_second_at_250_C": 13.2}, "other_reactions": [{"equation": "Hf(NMe₂)₄ → Hf(NMe₂)₃* + NMe₂*", "doubts": ["Some of these results are doubtful; see the notes after them."], "r²SCAN+rVV10": {"reaction_energy_eV": -4.24}, "notes_on_the_results": {"doubts": ["At 250 °C its product mostly falls back.", "One of its bonds parts where no saddle was located, so its saddle is that of another stage."]}}]}, "Si₂N₂O": {"cell": "1.18 nm², 115 atoms before the gas, 1×1 k-points and 540 eV", "doubts": ["Some of these results are doubtful; see the notes after them."], "whole_molecule": {"held_by": "1 bond between its N and the face's Si, 2 bonds between its Hf and the face's N and 1 hydrogen bond between its N and the face's H", "shortest_distances_Å": {"its N to the face's Si": 1.85, "its Hf to the face's N": 2.29, "its N to the face's H": 1.61}, "its_most_stretched_bond": "Hf–N, by 21%", "bader_charge_of_the_bound_molecule_e": 0.03, "binding_energy_eV": {"r²SCAN+rVV10": -1.54, "rev-vdW-DF2": -1.11, "optB88-vdW": -1.45, "HSE06-D3(BJ)": -1.5, "ωB97M-V": -1.7, "spread": "0.59 eV (38%)"}, "vibrations": "calculated", "desorption": {"log10_prefactor_per_second_at_250_C": 24.4, "log10_rate_constant_per_second": {"rev-vdW-DF2": [12.9, "at once", "at once"], "optB88-vdW": [8.8, 11.8, "at once"], "HSE06-D3(BJ)": [8.2, 11.3, "at once"], "ωB97M-V": [5.8, 9.4, 11.8]}}}, "fastest_reaction_by_r²SCAN+rVV10_at_250_C": {"equation": "O–H* + Hf(NMe₂)₄ → O–Hf(NMe₂)₃* + HNMe₂, with further changes of bonds", "sort": "exchange of its NMe₂ with the face's O–H", "lengths_at_its_top_Å": {"O–H, parting": 1.72, "H–N, forming": 1.04, "Hf–O, forming": 2.85}, "reaction_energy_with_the_by_product_in_the_gas_eV": {"r²SCAN+rVV10": -1.77, "rev-vdW-DF2": -1.44, "optB88-vdW": -1.7, "HSE06-D3(BJ)": -1.81, "ωB97M-V": -1.9, "spread": "0.46 eV (26%)"}, "the_same_with_the_product_settled_to_a_lower_form_which_the_rates_do_not_use_eV": {"r²SCAN+rVV10": -1.93, "rev-vdW-DF2": -1.59, "optB88-vdW": -1.85, "HSE06-D3(BJ)": -1.96, "ωB97M-V": -2.09, "spread": "0.50 eV (26%)"}, "desorption_barrier_of_the_by_product_eV": {"r²SCAN+rVV10": 0.54, "rev-vdW-DF2": 0.46, "optB88-vdW": 0.58, "HSE06-D3(BJ)": 0.43, "ωB97M-V": 0.61, "spread": "0.18 eV (33%)"}, "vibrations": "calculated and estimated", "log10_prefactor_per_second_at_250_C": 11.3, "notes_on_the_results": {"doubts": ["Bonds other than its own changed too, and the energies include that."]}}, "other_reactions": [{"equation": "Hf(NMe₂)₄ → HfC₈H₂₄N₄(H)*, with what it took from the face in brackets", "doubts": ["Some of these results are doubtful; see the notes after them."], "r²SCAN+rVV10": {"reaction_energy_eV": -1.72}, "notes_on_the_results": {"doubts": ["Its top is a constrained structure, and no saddle.", "At 250 °C its product mostly falls back."]}}, {"equation": "N–H* + Hf(NMe₂)₄ → N–Hf(NMe₂)₃* + HNMe₂", "doubts": ["Some of these results are doubtful; see the notes after them."], "r²SCAN+rVV10": {"reaction_energy_with_the_by_product_in_the_gas_eV": -1.28}, "notes_on_the_results": {"doubts": ["Its saddle is very loose, or another motion's."]}}], "notes_on_the_results": {"doubts": ["The bound molecule comes within 2.9 Å of its periodic image, so its energy includes that contact.", "The bound molecule has a bond far longer than in the gas (Hf–N, by 21%), so it's only loosely called whole."]}}}, "inhibitor_on_the_clean_surfaces": {"W(110)": {"cell": "1.13 nm², 64 atoms before the gas, 3×3 k-points and 510 eV", "whole_molecule": {"held_by": "2 bonds between its S and the face's W", "shortest_distances_Å": {"its S to the face's W": 2.42}, "bader_charge_of_the_bound_molecule_e": -0.22, "binding_energy_eV": {"r²SCAN+rVV10": -2.16, "rev-vdW-DF2": -1.87, "optB88-vdW": -1.83, "spread": "0.33 eV (15%)"}, "vibrations": "calculated", "desorption": {"log10_prefactor_per_second_at_250_C": 18.3, "log10_rate_constant_per_second": {"r²SCAN+rVV10": [-6.5, -1.8, 1.4], "rev-vdW-DF2": [-3.0, 3.8], "optB88-vdW": [-2.5, 1.5, 4.2]}}}, "fastest_reaction_by_r²SCAN+rVV10_at_250_C": {"equation": "BuSH → SBu* + H*, by S–H scission", "doubts": ["Some of these results are doubtful; see the notes after them."], "sort": "scission of its S–H bond", "bader_charge_of_the_gas's_atoms_at_its_end_e": -1.09, "reaction_energy_eV": {"r²SCAN+rVV10": -3.86, "rev-vdW-DF2": -3.41, "optB88-vdW": -3.32, "spread": "0.54 eV (14%)"}, "vibrations": "calculated", "notes_on_the_results": {"doubts": ["No barrier was found on the path to its product, so its rate is an upper limit."]}}, "other_reactions": [{"equation": "BuSH → C₄H₉* + S* + H*, in which further bonds part too", "doubts": ["Some of these results are doubtful; see the notes after them."], "r²SCAN+rVV10": {"reaction_energy_eV": -5.55}, "notes_on_the_results": {"doubts": ["Bonds other than its own changed too, and the energies include that.", "A path with a saddle 0.62 eV lower was passed over, for its poorer product or its other stages.", "Its reaction energy is that of a lower form of the product, to which no way was calculated."]}}]}, "Si₂N₂O": {"cell": "1.18 nm², 115 atoms before the gas, 1×1 k-points and 540 eV", "whole_molecule": {"held_by": "1 hydrogen bond between its H and the face's N and 1 hydrogen bond between its S and the face's H", "shortest_distances_Å": {"its H to the face's N": 2.04, "its S to the face's H": 2.65}, "bader_charge_of_the_bound_molecule_e": -0.01, "binding_energy_eV": {"r²SCAN+rVV10": -0.73, "rev-vdW-DF2": -0.67, "optB88-vdW": -0.85, "HSE06-D3(BJ)": -0.8, "ωB97M-V": -0.73, "spread": "0.18 eV (25%)"}, "vibrations": "calculated", "desorption": {"log10_prefactor_per_second_at_250_C": 17.1, "log10_rate_constant_per_second": {"r²SCAN+rVV10": [9.5, 11.0, 12.0], "rev-vdW-DF2": [10.3, 11.6, 12.4], "optB88-vdW": [8.1, 9.8, 11.0], "HSE06-D3(BJ)": [8.7, 10.3, 11.4], "ωB97M-V": [9.6, 11.1, 12.0], "spread": [2.2, 1.8, 1.4]}}}, "fastest_reaction_by_r²SCAN+rVV10_at_250_C": {"equation": "NH₂* + BuSH → SBu* + NH₃", "sort": "condensation of its S–H with the face's N–H group", "lengths_at_its_top_Å": {"S–H, parting": 2.72, "H–N, forming": 1.01, "Si–S, forming": 2.16}, "desorption_barrier_of_the_by_product_eV": "The products lie under 0.1 eV higher apart than where the path ended, which may be a strained state.", "vibrations": "calculated", "log10_prefactor_per_second_at_250_C": 11.5}, "other_reactions": [{"equation": "BuSH → SBu* + H*, by S–H scission, opening one of the face's Si–N bonds", "r²SCAN+rVV10": {"reaction_energy_eV": -0.88}}, {"equation": "OH* + BuSH → SBu* + H₂O"}]}}, "inhibitor_layers": {"W(110)": {"form": "a layer of C₄H₉S from BuSH, held by S–W bonds (BuSH → C₄H₉S* + ½ H₂)", "molecules_in_the_cell": 9, "molecules_per_nm2": 6.1, "height_Å": 8.1, "bonds_to_the_face": {"S–W": {"for_each_molecule": 2.9, "mean_Å": 2.48}}, "share_of_the_face_hidden_from_above": 0.99, "widest_opening_from_above_Å": 0.4, "widest_opening_with_one_missing_Å": 3.0, "energy_of_adding_the_first_eV": {"r²SCAN+rVV10": -2.84, "rev-vdW-DF2": -2.58, "optB88-vdW": -2.56, "spread": "0.28 eV (10%)"}, "loss_by_heat": {"equation": "C₄H₉S* → C₄H₉* + S*", "doubts": ["Some of these results are doubtful; see the notes after them."], "vibrations": "calculated and estimated", "notes_on_the_results": {"doubts": ["By r²SCAN+rVV10 at 250 °C its product mostly falls back, so its rate of crossing is an upper limit on its decomposing by this path.", "In C₄H₉S* → C₄H₉* + S* nothing was followed to the gas. Its products were reached by no joined path, and may still lie far above their lowest places. So the molecule may decompose nearly as fast as it crosses that top.", "Its reaction energy is that of a lower form of the product, to which no way was calculated.", "The layer is crowded, in that its weakest molecule gains 0.6 eV less than a lone one in r²SCAN+rVV10. Any one molecule's loss can relieve that, so a fast loss may only thin the layer."]}}, "loss_by_H₂O": {"equation": "C₄H₉S* + H₂O → BuSH + OH*", "doubts": ["Some of these results are doubtful; see the notes after them."], "note": "In r²SCAN+rVV10 its top is crossed far faster than this, and the rate is set by the escape of what leaves.", "vibrations": "calculated", "notes_on_the_results": {"doubts": ["This is of H₂O's binding. The face has rearranged under the bound molecule, in that 1 of its W–S bonds parted. The binding includes that, and no barrier to it was searched for.", "The layer is crowded, in that its weakest molecule gains 0.6 eV less than a lone one in r²SCAN+rVV10. Any one molecule's loss can relieve that, so a fast loss may only thin the layer."]}}}, "Si₂N₂O": {"form": "a layer of C₄H₉S from BuSH, held by S–Si bonds, in place of some of the face's NH₂ (BuSH + NH₂* → C₄H₉S* + NH₃)", "doubts": ["Some of these results are doubtful; see the notes after them."], "molecules_in_the_cell": 2, "molecules_per_nm2": 1.7, "height_Å": 3.6, "bonds_to_the_face": {"S–Si": {"for_each_molecule": 1.0, "mean_Å": 2.1}}, "share_of_the_face_hidden_from_above": 0.57, "widest_opening_from_above_Å": 5.3, "widest_opening_with_one_missing_Å": 7.0, "face's_protons_left_in_the_cell": {"N–H": 4, "O–H": 4}, "energy_of_adding_the_first_eV": {"r²SCAN+rVV10": -0.38, "rev-vdW-DF2": -0.35, "optB88-vdW": -0.48, "HSE06-D3(BJ)": -0.49, "ωB97M-V": -0.4, "spread": "0.14 eV (37%)"}, "notes_on_the_results": {"doubts": ["By r²SCAN+rVV10 this form wouldn't be taken up in 100 s at 100 Pa and then stay for a second, between 100 and 300 °C, so the layer may not form.", "The layer that we call full hides 57% of the face, not counting the face's own groups, and has an opening 5.3 Å wide. Molecules in another form might fill that."]}}}, "precursor_on_a_full_layer": {"W(110)": {"note": "These take the layer as given, though r²SCAN+rVV10 doesn't show it to stay at 150 or 250 or 350 °C.", "cell": "1.48 nm², with 210 atoms in the slab and its layer, 2×2 k-points and a cutoff of 510 eV", "whole_molecule": {"held_by": "no bond or hydrogen bond, going by distances", "shortest_distances_Å": {"its H to an inhibitor's H": 2.23}, "height_of_its_Hf_above_the_undisturbed_layer's_highest_heavy_atom_Å": 4.3, "bader_charge_of_the_bound_molecule_e": 0.01, "binding_energy_eV": {"r²SCAN+rVV10": -0.49, "rev-vdW-DF2": -0.42, "optB88-vdW": -0.67, "spread": "0.25 eV (51%)"}, "vibrations": "estimated", "desorption": {"log10_rate_constant_per_second": {"r²SCAN+rVV10": ["at once", "at once", "at once"], "rev-vdW-DF2": ["at once", "at once", "at once"], "optB88-vdW": [12.4, "at once", "at once"]}}}}, "Si₂N₂O": "It wasn't calculated, since this layer isn't shown to stay at any of these temperatures, by any of the methods."}, "precursor_on_a_layer_with_one_molecule_missing": {"W(110)": {"note": "These take the layer as given, though r²SCAN+rVV10 doesn't show it to stay at 150 or 250 or 350 °C.", "cell": "1.48 nm², with 196 atoms in the slab and its layer, 2×2 k-points and a cutoff of 510 eV", "whole_molecule": {"held_by": "no bond or hydrogen bond, going by distances", "shortest_distances_Å": {"its N to an inhibitor's H": 2.6}, "height_of_its_Hf_above_the_undisturbed_layer's_highest_heavy_atom_Å": 3.1, "bader_charge_of_the_bound_molecule_e": 0.01, "binding_energy_eV": {"r²SCAN+rVV10": -0.66, "rev-vdW-DF2": -0.57, "optB88-vdW": -0.87, "spread": "0.30 eV (45%)"}, "vibrations": "estimated", "desorption": {"log10_rate_constant_per_second": {"r²SCAN+rVV10": [12.6, "at once", "at once"], "rev-vdW-DF2": ["at once", "at once", "at once"], "optB88-vdW": [10.1, 11.8]}}}, "fastest_reaction_by_r²SCAN+rVV10_at_250_C": {"equation": "Hf(NMe₂)₄ → C₈H₂₃HfN₄* + H*, by C–H scission", "doubts": ["Its way in between the inhibitors wasn't followed all the way from the gas, and may have a higher point.", "Some of these results are doubtful; see the notes after them."], "sort": "scission of one of its C–H bonds", "lengths_at_its_top_Å": {"C–H, parting": 1.94}, "reaction_energy_eV": {"r²SCAN+rVV10": 0.34, "rev-vdW-DF2": 0.52, "optB88-vdW": 0.22, "spread": "0.30 eV (88%)"}, "vibrations": "estimated", "log10_prefactor_per_second_at_250_C": 8.5, "notes_on_the_results": {"doubts": ["Its saddle wasn't followed down to the reactants and the products.", "Its product has a HfC₈H₂₃N₄ with no bond to the face or the layer. Whether that would stay wasn't calculated.", "The search met a form of the layer that lies 0.20 eV below the one that it was given, and its energies count from that."]}}, "notes_on_the_results": {"doubts": ["The search met a form of the layer that lies 0.20 eV below the one that it was given, and its energies count from that."]}}, "Si₂N₂O": "It wasn't calculated, since this layer isn't shown to stay at any of these temperatures, by any of the methods."}, "comparison": {"about": "These are calculated steps on ideal slabs, and no forecast of whether or where a film grows, even where the methods agree. A rule that we built on such steps called 22 of 50 published cases of selective deposition rightly (44%), where always saying “no selectivity” gets 25. What follows comes from the same states as the rates above. The precursor's uptake is how often an empty site gains it for at least a second. Where the bound molecule stays that long, every collision is assumed to count, less any that a calculated saddle before that state turns back. Otherwise it's the collisions times the chance of its likeliest reaction that leaves its central atom there. It has a range where a product can fall back or carry that atom off, or where the whole molecule, if it ignored its neighbours, would fill most sites but leaves within a second, as the further step that uses that state up takes a second or no time. Where r²SCAN+rVV10 has a by-product leave within that second, its calculated exit is the further step, and gives no range. By our own criterion the inhibitor stays where a lone molecule takes the layer's form within 100 s at 100 Pa, and then can't return to the gas within a second. A form that loses an H to a metal, or an acidic one to a bare metallic nitride's N or a metal's adsorbed O (whose hop to the metal is assumed), stays instead unless it's over 0.2 eV uphill in free energy, with that H adsorbed or gone as H₂ at 0.1 Pa, and always where we lack the H's energy. The layer is then taken to be complete, unless heat removes one of its molecules, or takes one over the top of a scission on a metal (other than a β hydrogen's), within a second, which may only thin it, and the precursor then has no rate. Nor has it where a form that wouldn't last crosses such a top, or loses one of two fragments other than H, sooner than it returns to the gas. Otherwise, where no form stays the surface is taken to be clean, though a few molecules may still break there, and where only another form does, whose layer wasn't calculated, the precursor has no rate. A layer is full by our own cut-off on what a further molecule gains, and a missing molecule's site is as it was before the inhibitor came. Further bonds, cross-links and reactions of a molecule's leftover ligands are left out, and only a few sorts of loss were searched. A form that has given off a by-product is assumed not to return, though on a hydroxylated oxide it might, by taking a neighbouring OH's proton.", "the_inhibitor's_fate": {"W(110)": {"r²SCAN+rVV10": ["thins or decomposes", "thins or decomposes", "thins or decomposes"], "rev-vdW-DF2": ["thins or decomposes", "thins or decomposes", "thins or decomposes"], "optB88-vdW": ["thins or decomposes", "thins or decomposes", "thins or decomposes"]}, "Si₂N₂O": {"r²SCAN+rVV10": ["reacts too slowly to stay", "reacts too slowly to stay", "reacts too slowly to stay"], "rev-vdW-DF2": ["reacts too slowly to stay", "reacts too slowly to stay", "reacts too slowly to stay"], "optB88-vdW": ["reacts too slowly to stay", "reacts too slowly to stay", "reacts too slowly to stay"], "HSE06-D3(BJ)": ["reacts too slowly to stay", "reacts too slowly to stay", "reacts too slowly to stay"], "ωB97M-V": ["reacts too slowly to stay", "reacts too slowly to stay", "reacts too slowly to stay"]}}, "log10_of_the_precursor's_uptake_on_W(110)_over_that_on_Si₂N₂O": {"without the inhibitor": {"r²SCAN+rVV10": [0.0, "2.0 to 3.0"], "rev-vdW-DF2": [2.5, 4.5, 5.9], "optB88-vdW": [0.0, 0.9, 2.8]}}, "at_250_C": {"without the inhibitor": "By r²SCAN+rVV10, on W(110) the precursor binds by 4.0 eV and stays, and is assumed to be taken up at every collision, which is an upper limit, as any barrier on its way in is left out. On Si₂N₂O the precursor is taken up by reacting (O–H* + Hf(NMe₂)₄ → O–Hf(NMe₂)₃* + HNMe₂, with further changes of bonds), at about 10^3 s⁻¹. On Si₂N₂O part of that reaction's way has no calculated top, so the rate may be too high. Its calculated uptake is at least tenfold faster on W(110) by r²SCAN+rVV10 and rev-vdW-DF2, but within tenfold on the two by optB88-vdW. It's over 1 s⁻¹ on both by r²SCAN+rVV10 and optB88-vdW."}}, "run_times": {"about": "Measured hours of all the calculations that this pair draws on, most of which other records share. A card is a GPU.", "programs": ["dft", "dft", "PET-MAD-S 1.6.0", "dft-python", "simple-dftd3 1.7"], "r²SCAN+rVV10": {"core_hours": 1791.95}, "rev-vdW-DF2": {"core_hours": 238.32}, "optB88-vdW": {"core_hours": 258.06}, "HSE06-D3(BJ)": {"core_hours": 59.31, "card_hours": 0.01}, "ωB97M-V": {"core_hours": 232.56, "card_hours": 0.01}, "searches, and other runs": {"core_hours": 710.81, "card_hours": 0.3}}}